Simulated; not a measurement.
{"formula": "YbSe", "space_group": "Fm-3m", "property": "the elastic constants, and the bulk, shear and Young's moduli", "method": {"name": "small strains, starting from the crystal as relaxed in LDA", "program": "our DFT code", "run_in": "LDA", "as_run": ["Our DFT code strained the relaxed crystal, in LDA."], "in_general": "The cell is strained slightly along each independent direction, its atoms are relaxed, and the elastic constants are read from the stresses, in the ground state's own method and magnetic order. The moduli are Hill's means for a dense polycrystal at 0 K. They say how a perfect crystal gives at first, and nothing of when it yields or breaks. Our DFT code, VASP or ABINIT gives the forces and stresses, and our own scripts fit the constants to them. Outside our DFT code they also relax the atoms, and they correct VASP's stress for its cutoff."}, "notes": ["Our DFT code strained the relaxed crystal, in LDA."], "structure": {"cell": {"a": 5.65}, "sites": [["Yb", "4a", 0, 0, 0], ["Se", "4b", 0.5, 0.5, 0.5]], "relaxed_in": "LDA", "starting_structure": "a measured one from the Crystallography Open Database"}, "values": {"bulk_modulus_in_GPa": 66, "shear_modulus_in_GPa": 49, "Young's_modulus_in_GPa": 118}, "notes_on_the_results": {"notes": ["Elastic constants in GPa (atoms relaxed under strains of about 2%): C₁₁ = 181, C₁₂ = 8.9, C₄₄ = 32.8.", "A polycrystal, by Hill's mean: bulk modulus 66.4 GPa, shear modulus 48.9 GPa, Young's modulus 118 GPa, Poisson's ratio 0.20."]}, "run_times": {"this_calculation": ["Our DFT code, LDA relaxation in a fixed cell for the elastic constants, 2 runs (2 atoms, 21×21×21 k-mesh, 1 step): 6 to 18 s each on 16 vCPUs."]}}